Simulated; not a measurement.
{"formula": "Co3Ge", "space_group": "Fm-3m", "property": "orbital make-up of the electronic states", "method": {"name": "r²SCAN, with Löwdin's projections of the states", "program": "our DFT code", "known_error": "In our tests on 61 crystals, our DFT code and VASP agreed within 0.05 eV on a centre and 1 point on a share nine times in ten, but another choice of orbitals often changes a share by 10 to 60% of itself, and typically moves a centre by 0.1 eV, or by 0.3 for an early metal's d and 0.7 for a metal's p."}, "notes": ["Our DFT code projects the states on free atoms' orbitals, made orthogonal by Löwdin's method, and our own script averages over energy, so counts and shares are approximate.", "A shell's centre is the mean energy of the middle 80% of its filled states, over all its element's atoms, and its marks are the means around their 10% and 90% points. Its count includes its share of the bonds, so a formally empty shell has one too.", "Energies are from the Fermi level, and states are counted down to −12 eV, or −17 for Ge 4s and Ge 4p. A shell may have gaps between its marks, so its centre is a mean and needn't be a level. Weight in a distant band can pull a mark far out, and the centre too.", "Densities of states are of both spins, and are converged to about 5%, except beside narrow peaks and in dips. Those at the Fermi level are averaged over about 0.1 eV, so beside a steep edge they take in its tail.", "The rest of the states lies in shells that aren't named, such as most elements' outer s, or in no orbital, as between the atoms. Most metals' empty p shells aren't projected on, so their neighbours' counts and shares take in part of that weight.", "The remaining notes are on the crystal's structure and ground state.", "r²SCAN puts the magnetic metals Cr, Fe and Co too low in energy beside many of their compounds, so one that has been made can seem unstable, most of all where that element is among its competing phases.", "r²SCAN can give a metal moments that are too large, or that the real one lacks, and can choose the wrong order."], "caution": "The crystal's structure or ground state is in some doubt; see the notes after the results.", "values": {"filled_shells": {"Co 3d": {"electrons_per_atom": 7.9, "centre_eV": -2.58, "lower_mark_eV": -4.7, "upper_mark_eV": -0.8}, "Ge 4s": {"electrons_per_atom": 1.4, "centre_eV": -10.28, "lower_mark_eV": -11.8, "upper_mark_eV": -4.8}, "Ge 4p": {"electrons_per_atom": 3.3, "centre_eV": -4.95, "lower_mark_eV": -7.1, "upper_mark_eV": -1.6}}, "states_at_the_fermi_level_per_eV_per_atom": 0.74, "mean_states_per_eV_per_atom_in_ranges_from_the_fermi_level": {"−1.5 to 0 eV": 0.97, "−0.3 to 0 eV": 0.84, "0 to 0.3 eV": 0.61, "0 to 1.5 eV": 0.74}, "shares_at_the_fermi_level_percent": {"Co 3d": 85, "Ge 4p": 8, "Ge 4s": 2, "the rest": 5}, "states_at_the_fermi_level_per_eV_per_atom_of_its_element": {"Co 3d": 0.84, "Ge 4s": 0.056, "Ge 4p": 0.24}}, "structure": {"cell": {"a": 5.652}, "sites": [["Co", "4a", 0, 0, 0], ["Co", "8c", 0.25, 0.25, 0.25], ["Ge", "4b", 0.5, 0.5, 0.5]], "relaxed_in": "r²SCAN", "starting_structure": "a calculated one from the Alexandria database"}, "ground_state": {"method": "r²SCAN", "program": "our DFT code", "energy_above_hull_meV_per_atom": 34, "magnetic_order": "ferromagnetic"}, "notes_on_the_results": {"notes": ["Within 1.5 eV of the Fermi level the density of states, per eV and atom and averaged over about 0.1 eV, is highest (1.63) at −1.35 eV. Within 1.5 eV of the Fermi level it is lowest (0.34) at +0.45 eV.", "The remaining notes are on the crystal's structure and ground state.", "The crystal's relaxation moved far from the starting structure.", "The crystal's relaxation began in space group I4/mmm with 4 atoms in the primitive cell, and ended within 0.03 Å of the higher symmetry of space group Fm-3m.", "Learned potentials relaxed some other structures of this formula and put them higher, and DFT didn't calculate them, so one may still be lower."]}, "run_times": {"this_property": ["Our DFT code, r²SCAN single point with density of states (4 atoms, 11×11×11 k-mesh, 20×20×20 k-mesh for the density of states, spin-polarised): 28 s on 4 vCPUs (AMD EPYC)."]}}